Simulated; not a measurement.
{"formula": "C16H15N", "space_group": "P2_1", "property": "relaxed structure and formation energy", "method": {"name": "r²SCAN+rVV10", "program": "dft", "known_error": "On molecular and organic crystals with hydrogen in our tests, none with a Hubbard U, it put 14 formation energies 0.1 eV per atom below their measured enthalpies, and made volumes 5% too small, on average. Its competing phases and elements may have used any of our builds. Put on one zero, their energies agreed within 0.13 meV per atom in nine of ten, but about one magnetic run in fifty ended in another state."}, "notes": ["DFT took every step of the relaxation. No distortion of lower symmetry was looked for, except any that an order of spins or orbitals brings, so the crystal may be unstable against one.", "The hull is built from a list of measured and predicted phases of these elements, in the same method. Most of those were relaxed by a learned potential and then loosely by DFT, which in a few left the potential's cell as it was.", "The formation energy leaves out zero-point energy, which matters with so much hydrogen, and in our tests those of compounds rich in N–H bonds lay 0.06 to 0.19 eV per atom below their measured enthalpies.", "The cohesive energy is relative to free atoms, and not to free molecules.", "An organic compound can lie far above the hull and still keep, since its bonds change only over high barriers.", "The groups are judged by their atoms' distances, and leave out bonds to metals.", "A label such as C1 counts that element's sites, in the structure's order.", "The formation energy is relative to graphite, H₂ molecules and N₂ molecules.", "Our list of phases has no other structure of this formula, so none was compared.", "In a crystal of molecules, the gap in r²SCAN+rVV10 was typically 35 to 45% narrower than by G₀W₀ in our tests."], "caution": "Some of these results are doubtful; see the notes after them.", "values": {"formation_energy_eV_per_atom": -0.039, "energy_above_hull_meV_per_atom": 127, "cohesive_energy_eV_per_atom": 5.14, "band_gap_eV": 2.72, "gap_is_direct": true, "least_direct_gap_eV": 2.72, "density_g_per_cm3": 1.27, "volume_Å3_per_atom": 9.05, "magnetic_order": "none", "covalent_groups_of_non_metals_per_formula_unit": {"C16H15N": 1}, "dimensions_of_bonding": 0, "is_polar": true, "nearest_neighbours_Å": {"H–N": 1.01, "C–H": 1.08, "C–N": 1.36, "C–C": 1.38}, "neighbours": {"C1, C9, C10 and C13": "3 C at 1.38 to 1.50 Å", "C2, C4, C5, C7, C11, C12, C15 and C16": "1 H at 1.08 to 1.09 Å and 2 C at 1.39 to 1.41 Å (C–C–C 118 to 122°)", "C3 and C8": "1 N at 1.36 to 1.39 Å and 2 C at 1.38 to 1.46 Å", "C6 and C14": "3 H at 1.09 to 1.10 Å and 1 C at 1.49 to 1.50 Å", "H1": "1 N at 1.01 Å", "H2, H3, H4, H5, H6, H7, H8, H9, H10, H11, H12, H13, H14 and H15": "1 C at 1.08 to 1.10 Å", "N": "1 H at 1.01 Å and 2 C at 1.36 and 1.39 Å (C–N–C 109°)"}, "lowest_mixture_of_other_formulas": [{"formula": "CH4", "space_group": "I-43m", "share_of_atoms": 0.469, "formation_energy_eV_per_atom": -0.258, "structure_is_from": "the Materials Project"}, {"formula": "C", "share_of_atoms": 0.406}, {"formula": "NH3", "space_group": "P2_13", "share_of_atoms": 0.125, "formation_energy_eV_per_atom": -0.365, "structure_is_from": "the Materials Project"}], "energy_above_that_mixture_meV_per_atom": 127}, "structure": {"cell": {"a": 6.469, "b": 7.337, "c": 12.339, "beta": 98.42}, "sites": [["C", "2a", -0.0049, 0, 0.3012], ["C", "2a", 0.0581, 0.5577, 0.5994], ["C", "2a", 0.084, 0.0289, 0.495], ["C", "2a", 0.0927, 0.0339, 0.8376], ["C", "2a", 0.1038, 0.0656, 0.9491], ["C", "2a", 0.1517, 0.5339, 0.8027], ["C", "2a", 0.1886, 0.9117, 0.2988], ["C", "2a", 0.2523, 0.0234, 0.6675], ["C", "2a", 0.27, 0.0525, 0.7852], ["C", "2a", 0.2803, 0.9432, 0.4938], ["C", "2a", 0.2918, 0.1184, 0.0109], ["C", "2a", 0.3304, 0.8814, 0.3931], ["C", "2a", 0.386, 0.9418, 0.6042], ["C", "2a", 0.4071, 0.3576, 0.3583], ["C", "2a", 0.459, 0.1031, 0.8486], ["C", "2a", 0.4691, 0.1369, 0.96], ["H", "2a", 0.0351, 0.6621, 0.3758], ["H", "2a", -0.0349, 0.0482, 0.9878], ["H", "2a", 0.0536, 0.4909, 0.2098], ["H", "2a", 0.1037, 0.6548, 0.8447], ["H", "2a", 0.1563, 0.4188, 0.859], ["H", "2a", 0.2065, 0.6245, 0.5959], ["H", "2a", 0.2267, 0.868, 0.22], ["H", "2a", 0.3103, 0.5588, 0.7856], ["H", "2a", 0.2782, 0.447, 0.3721], ["H", "2a", 0.3001, 0.1449, 0.0979], ["H", "2a", 0.3875, 0.3244, 0.2711], ["H", "2a", 0.385, 0.6812, -0.0072], ["H", "2a", 0.3877, 0.2321, 0.403], ["H", "2a", 0.4035, 0.6213, 0.1909], ["H", "2a", 0.4781, 0.8134, 0.3885], ["N", "2a", 0.0692, 0.0723, 0.6011]], "relaxed_in": "r²SCAN+rVV10", "before_relaxation": {"source": "a measured one from the Crystallography Open Database", "space_group": "P2_1", "cell": {"a": 6.555, "b": 7.673, "c": 12.577, "beta": 98.6}, "sites": [["C", "2a", 0.0028, 0, 0.308], ["C", "2a", 0.0448, 0.5598, 0.5956], ["C", "2a", 0.0945, 0.0307, 0.4973], ["C", "2a", 0.1119, 0.0316, 0.8367], ["C", "2a", 0.1285, 0.0627, 0.9461], ["C", "2a", 0.1465, 0.5293, 0.7937], ["C", "2a", 0.1883, 0.9106, 0.3063], ["C", "2a", 0.2616, 0.0215, 0.667], ["C", "2a", 0.282, 0.0507, 0.784], ["C", "2a", 0.2826, 0.943, 0.4968], ["C", "2a", 0.3108, 0.1129, 0.0039], ["C", "2a", 0.3269, 0.8794, 0.3977], ["C", "2a", 0.3876, 0.9379, 0.6053], ["C", "2a", 0.4119, 0.3498, 0.3569], ["C", "2a", 0.4675, 0.1019, 0.8438], ["C", "2a", 0.4797, 0.1328, 0.9528], ["H", "2a", 0.0005, 0.644, 0.3771], ["H", "2a", 0.0062, 0.0215, 0.9849], ["H", "2a", 0.0155, 0.4934, 0.2008], ["H", "2a", 0.0974, 0.6085, 0.8266], ["H", "2a", 0.1568, 0.4445, 0.8481], ["H", "2a", 0.175, 0.6203, 0.5968], ["H", "2a", 0.2185, 0.8722, 0.2362], ["H", "2a", 0.2791, 0.5403, 0.7848], ["H", "2a", 0.3107, 0.3946, 0.3831], ["H", "2a", 0.3231, 0.1464, 0.0768], ["H", "2a", 0.3792, 0.3379, 0.2701], ["H", "2a", 0.4095, 0.6692, 0.0128], ["H", "2a", 0.4129, 0.2499, 0.3847], ["H", "2a", 0.416, 0.6098, 0.1926], ["H", "2a", 0.4488, 0.8162, 0.3986], ["N", "2a", 0.0829, 0.0748, 0.602]]}}, "measured": ["The calculation began from the structure of COD 4021767 (Journal of Organic Chemistry, 2006, doi:10.1021/jo0606711)."], "notes_on_the_results": {"notes": ["Its volume ends 7% smaller than in the measured structure from which it began. The calculation leaves out thermal and zero-point expansion.", "The strongest bonds, judged by their lengths, form separate C₁₆H₁₅N groups, and the shortest contact between those is H–H at 2.20 Å. Between atoms other than H it is C–N at 3.33 Å.", "Started from a learned potential's guess instead, DFT ends with 52 of the 64 atoms over 0.15 Å from the places that are given, by up to 0.75 Å for H, in a cell that is strained by up to 4%. That is 6 meV lower for all 64 atoms together, though on another k-mesh.", "No moments survive from a start with parallel spins.", "The band gap is direct, at Γ. The valence bands are as high at the zone-boundary point k = (0, 0, 0.5), to within 0.01 eV. Here k is in the reciprocal axes of the conventional cell."]}, "run_times": {"relaxation_and_ground_state": ["The learned potential PET-MAD, first guess at the structure, which DFT may not use (64 atoms): 30 s on 4 vCPUs (Intel Xeon).", "r²SCAN+rVV10 single point, 2 runs (64 atoms, 16 k-points, spin-polarised): 18 to 19 s each on 16 vCPUs (AMD EPYC).", "r²SCAN+rVV10 relaxation, 6 runs (64 atoms): from 11 s (18 k-points, 2 steps) to 72 s (16 k-points, 19 steps) on 16 vCPUs (AMD EPYC), summing to 3.2 min.", "r²SCAN+rVV10 single point with band energies, 2 runs (64 atoms, 16 k-points): 10 s (bands at 11 k-points) and 20 s (bands at 54 k-points) on 16 vCPUs (AMD EPYC).", "Together these used 71 vCPU-minutes."]}}